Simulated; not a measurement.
{"fragment": "Mo(NH2)(HF)F3", "formula": "MoH3NF4", "face": "β-Mo₂N(001)", "about": "Part of a network of reactions for the thermal atomic layer deposition of Mo2N on itself. The slab was cut from the crystal at rev-vdW-DF2's lattice (a = 4.244, c = 7.987 Å), and is 10.3 Å thick, with its lowest 67% of atoms held and Mo and N outermost. In rev-vdW-DF2 it had the lowest surface energy of 12 endings with the film's own formula, of 8 low-index faces that aren't polar, each in its smallest cell. In rev-vdW-DF2's tests of this slab with Cl, CO and an adatom, a finer k-mesh than the energies' moved an energy of adsorption by up to 0.03 eV (1.3%), a wider cell (where the site was the same) by 0.01 eV (0.4%), and more held layers by 0.01 eV (0.6%), where the percentages are of those energies' mean size. In rev-vdW-DF2 3.5% of the bulk crystal's phonon modes are imaginary, down to 125i cm⁻¹, so it may distort, though this slab didn't. By that functional's static energies this ending would take up more N wherever the film is stable, so a lone fragment here binds to a face that would probably be partly covered. Vibrations are taken on a rigid slab, so by the reduced mass the stretch of a bond to one of its N, other than H's, can be a quarter or more too low. The film is taken to be this form of the crystal, though it may grow in another, or be amorphous.", "method": "Plane-wave PAW DFT. rev-vdW-DF2 made the structures and vibrations, from starts that learned potentials proposed, and r²SCAN+rVV10, optB88-vdW and RPBE are single points on those structures. optB88-vdW is close kin to rev-vdW-DF2, so their agreement shows little, and RPBE has no dispersion, so it binds large fragments too weakly. A star marks what is adsorbed. Each fragment is alone in its cell on a clean face, where a film that grows is crowded and rough. Energies are electronic, with no zero-point energy unless they say so. The slab is Mo72N36, with its lowest 72 atoms held, in a cell of 1.08 nm² by 27.5 Å, with a dipole correction. Its k-mesh is 2×2 shifted for structures and 3×3 shifted for energies, which are extrapolated from a Gaussian smearing of 0.2 eV. Each energy had a search for lower electronic states. rev-vdW-DF2's also tested for a magnet, and the other methods have spin only where it found one. Free molecules and solids were relaxed in rev-vdW-DF2 too, in cells and meshes of their own, and each method has one cutoff for them and the slab. Atoms count as bonded within 1.22 times the sum of their covalent radii plus 0.1 Å, and hollows of different stacking aren't told apart. Wavenumbers are with the slab held still, so by the reduced mass the stretch of a bond to one of its atoms is too low, by up to about half where that atom is much the lighter.", "search": "The learned potential PET-MAD relaxed 112 starts, which were made by docking it at random sites. It then tried 96 changes to the lowest. Another learned potential relaxed 144 more starts. DFT relaxed 2 of the proposed structures.", "known_errors": ["Against 9 binding energies of H, O and small molecules on Ru, Rh and Ir, derived from measurements, the mean absolute error was 0.33 eV (29% of the mean size) in rev-vdW-DF2, 0.49 (43%) in r²SCAN+rVV10, 0.33 (29%) in optB88-vdW and 0.29 (25%) in RPBE. In rev-vdW-DF2, all of them were too strong. RPBE's error is mostly that of NH₃ and two alkanes, which it binds too weakly or not at all. In rev-vdW-DF2, 7 differences between them of over 0.2 eV (0.61 on average) were 25% off, and 100% had the right sign. So rev-vdW-DF2 missed our pass mark (0.2 eV and 25%, with differences under 50% off and 85% right in sign). Trends between faces are barely tested. No measured case had a halogen, a precursor or a large ligand, or was on Mo or a compound.", "In all 26 whole reactions that were checked against tabulated enthalpies (of metal halides, carbonyls and RuO₄), all four methods put the way from the gaseous precursor to the film too far uphill, by a mean 1.6 to 1.9 eV a molecule (47% to 57% of the mean size). Their spread doesn't show this error, and how it's shared among the steps is unknown.", "A random 75 early fragments were searched again, about three times as hard and from another seed. In rev-vdW-DF2 that found a state over 0.1 eV lower (3% of a mean formation energy) in 6 of them, by at most 0.8 eV. The larger ones among them had had about 50 to 65 starts on PET-MAD, where later ones have 112."], "first_starts_that_became_something_else_on_PET-MAD": {"Mo(NH2)F3* + HF*": 19, "Mo(NH3)F4*": 15, "Mo(NH2)F4* + H*": 14, "Mo(NH2)(HF)F2* + F*": 4, "others": 4}, "formation_energy_eV": {"reaction": "Mo(solid) + 4 HF(g) + NH3(g) → Mo(NH2)(HF)F3* + 2 H2(g)", "rev-vdW-DF2": -5.4, "r²SCAN+rVV10": -6.38, "optB88-vdW": -5.8, "RPBE": -3.66, "range": "2.72 eV, 51% of their mean size (0.98 eV without RPBE)", "signs": "agree"}, "in_rev-vdW-DF2": {"bonded": "Mo to 4 Mo; F to 1 Mo (×3); N to 1 Mo", "bonds_to_the_slab_Å": {"Mo1–Mo(s)": [2.76, 2.76, 2.82, 2.86], "F4–Mo(s)": [2.12], "F5–Mo(s)": [2.16], "F6–Mo(s)": [2.12], "N7–Mo(s)": [2.15]}, "own_bonds_Å": {"Mo1–F2": 2.46, "F2–H3": 0.95, "Mo1–F4": 2.04, "Mo1–F5": 2.1, "Mo1–F6": 2.04, "Mo1–N7": 2.06, "N7–H8": 1.03, "N7–H9": 1.03}, "bader_charge_e": -1.15, "bader_charges_e": {"Mo1": 1.35, "F2": -0.71, "H3": 0.72, "F4": -0.69, "F5": -0.72, "F6": -0.69, "N7": -1.15, "H8": 0.36, "H9": 0.36}, "work_function_eV": {"clean": 4.15, "with_it": 3.97}, "d_band_centre_of_the_bonded_atoms_when_clean_eV": -0.3, "moment_of_the_cell_μB": 0.94, "largest_move_of_a_slab_atom_Å": 0.1, "wavenumbers_cm-1": "65 85 110 116 143 156 179 202 208 213 305 322 332 389 418 461 466 501 548 647 683 747 752 1491 3321 3401 3556", "poses_and_their_eV_above_it_on_the_structures_mesh": [["Mo to 4 Mo; F to 1 Mo (×3); N to 1 Mo", 0.0], ["Mo to 4 Mo; F to 1 Mo (×3); N to 1 Mo", 0.07]], "structure_Å": "Mo1 0.00 0.00 1.64; F2 0.52 0.52 4.00; H3 1.15 1.14 3.63; F4 -1.42 1.45 1.90; F5 1.48 1.47 1.89; F6 1.43 -1.43 1.90; N7 -1.45 -1.44 1.90; H8 -2.34 -1.14 2.33; H9 -1.16 -2.32 2.33; Mo(s) 1.50 1.49 -0.28; Mo(s) -1.48 -1.47 -0.25; Mo(s) 1.44 -1.45 -0.21; Mo(s) -1.43 1.45 -0.21"}, "doubts": ["Some of these results are doubtful; see the notes after them."], "notes_on_the_results": {"doubts": ["It has a moment in r²SCAN+rVV10 that differs from rev-vdW-DF2's by over 2 μB, so that energy may include the slab's own magnetism."]}, "run_times": ["a search for a fragment's poses with the learned potential PET-MAD (117 atoms): 1,418 s on 16 vCPUs (AMD EPYC).", "relaxations with a learned potential, and not DFT (117 atoms): 32 s on one shared H100.", "rev-vdW-DF2 relaxation of a slab, 3 runs (108 to 117 atoms): 56 to 1,508 s each on 16 vCPUs (AMD EPYC, Intel Xeon).", "rev-vdW-DF2 single point on a slab, with a search for lower electronic states, 2 runs (108 atoms): 31 to 1,487 s each on 16 vCPUs (AMD EPYC, Intel Xeon).", "r²SCAN+rVV10 single point on a slab, with a search for lower electronic states (108 atoms): 227 s on 16 vCPUs (AMD EPYC).", "optB88-vdW single point on a slab, with a search for lower electronic states (108 atoms): 95 s on 16 vCPUs (Intel Xeon).", "RPBE single point on a slab, with a search for lower electronic states (108 atoms): 122 s on 16 vCPUs (Intel Xeon).", "rev-vdW-DF2 single point on a slab, with a search for lower electronic states (117 atoms): 436 s on 32 vCPUs (Intel Xeon).", "rev-vdW-DF2 force constants of an adsorbate by finite differences in the DFT code, 2 runs (117 atoms): 1,621 to 3,682 s each on 16 vCPUs (Intel Xeon).", "r²SCAN+rVV10 single point on a slab, with a search for lower electronic states (117 atoms): 1,201 s on 32 vCPUs (Intel Xeon).", "optB88-vdW single point on a slab, with a search for lower electronic states (117 atoms): 393 s on 32 vCPUs (Intel Xeon).", "RPBE single point on a slab, with a search for lower electronic states (117 atoms): 561 s on 32 vCPUs (Intel Xeon)."]}